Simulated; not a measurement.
{"material": "amorphous Ba₀.₉Sc₀.₁O₁.₀₅ on 4H-SiC", "family": "amorphous insulators on GaN and silicon carbide", "design": {"channel": "4H-SiC", "host": "Ba", "guest": "Sc", "share": 0.1, "nitrogen": 0}, "what": "one cell of amorphous Ba₀.₉Sc₀.₁O₁.₀₅", "formula": "Ba40Sc4O46", "method": "Quenched from the melt with the learned potential PET-MAD, which also gave the vibrations, and relaxed with its cell in r²SCAN (our DFT code). The gap with vibrations is from one snapshot, so its difference from the gap at rest is noisy. A gap is at Γ. It passes over one filled level for every 20 anions, and up to as many empty ones that are spread over fewer than ten atoms. The optical permittivity is from r²SCAN in VASP.", "check_against_measurements": {"summary": "Barriers for holes were compared with 18 photoemission values from three groups, mostly of simple oxides on GaN. A change of insulator within one group's values was 0.63 eV off, against 1.03 eV for predicting no change, but among the metal oxides alone it was hardly better than predicting no change. Barriers for electrons failed the same check (1.6 eV off, no better than no change), and oxynitrides, the interface's own dipole and the other properties are unchecked.", "properties": {"barrier for holes": {"bar": "missed, with an error in a change of 0.63 eV, where 0.5 was allowed and predicting no change gives 1.03", "least_change_taken_as_resolved": "0.65 eV"}}, "failed": {"barrier for electrons": "an error in a change of 1.63 eV, against a bar of 0.50 and 1.60 for predicting no change"}}, "known_limit": "Against 12 measured cases on GaN and SiC, ten of this method's conduction edges were within about 0.8 eV, as often high as low. MgO's was about 3 eV too low, and that of an oxide of Al and Ti 1.5 eV too high. So a change in the barrier for electrons between insulators was no better than predicting none.", "caveats": ["By our own rule, a cell is partly crystallised if its cations' strongest Bragg peak is over half a perfect crystal's. Glassy ones have 0.15 to 0.4 of it, and some lie between.", "The hybrid's gaps of these glasses can miss those of real films by about 2 eV either way. Silica's is 9.9 eV against a measured 8.9 (Afanas'ev and Stesmans, 2000), and MgO's barriers on GaN are 2.3 eV for holes and 0.1 for electrons, against a measured 1.2 and 2.8 (Supardan and colleagues, 2019)."], "quench_ps": 13.8, "partly_crystallised": false, "gap_ev": {"r2scan": 1.899, "hse06": 2.683, "dielectric_dependent_pbe0": 3.637, "dielectric_dependent_pbe0_with_vibrations": 3.795}, "cations": {"Ba": {"anions_around": 4.9, "median_bond_angstrom": 2.647}, "Sc": {"anions_around": 4.5, "median_bond_angstrom": 2.016}}, "largest_force_left_ev_angstrom": 0.1, "structure_from_learned_potential": {"lattice_angstrom": [[13.078, 0.0, 0.0], [0.0, 13.078, 0.0], [0.0, 0.0, 13.078]], "sites_fractional": [["Ba", 0.6762, 0.2891, 0.6931], ["O", 0.7052, 0.6984, 0.8651], ["O", 0.6876, 0.1243, 0.5937], ["Ba", 0.8881, 0.7759, 0.8745], ["Ba", 0.2763, 0.0065, 0.1999], ["O", 0.0103, 0.3637, 0.1521], ["Ba", 0.2538, 0.504, 0.3386], ["O", 0.4178, 0.8889, 0.0638], ["Sc", 0.0759, 0.6901, 0.2871], ["O", 0.9233, 0.5314, 0.5494], ["Ba", 0.925, 0.1702, 0.778], ["Ba", 0.069, 0.9103, 0.7255], ["Ba", 0.4603, 0.026, 0.9509], ["O", 0.6719, 0.5475, 0.2987], ["Ba", 0.7104, 0.9886, 0.745], ["Ba", 0.996, 0.4296, 0.4042], ["O", 0.3365, 0.0622, 0.535], ["Ba", 0.2119, 0.3801, 0.6156], ["Ba", 0.7136, 0.5121, 0.9208], ["O", 0.9341, 0.0194, 0.4232], ["O", 0.4752, 0.3265, 0.3008], ["Ba", 0.5539, 0.7656, 0.4435], ["O", 0.6126, 0.4137, 0.0879], ["O", 0.8098, 0.2221, 0.1032], ["Sc", 0.0548, 0.9196, 0.3834], ["O", 0.1375, 0.2974, 0.437], ["O", 0.2647, 0.9414, 0.8184], ["Ba", 0.7972, 0.7308, 0.2402], ["Ba", 0.6183, 0.7785, 0.0103], ["Ba", 0.7498, 0.4877, 0.5012], ["Ba", 0.1667, 0.0999, 0.9086], ["Ba", 0.073, 0.5559, 0.0569], ["O", 0.6617, 0.8709, 0.5879], ["O", 0.9995, 0.1878, 0.9583], ["Ba", 0.0564, 0.6703, 0.5742], ["O", 0.1037, 0.5966, 0.3997], ["O", 0.6956, 0.8733, 0.3391], ["Ba", 0.8153, 0.0386, 0.9885], ["Ba", 0.9224, 0.4537, 0.7256], ["Ba", 0.6537, 0.2453, 0.9957], ["O", 0.6729, 0.1091, 0.332], ["O", 0.1921, 0.5544, 0.6488], ["O", 0.7418, 0.4833, 0.7239], ["Ba", 0.7053, 0.6821, 0.6797], ["O", 0.4326, 0.9093, 0.316], ["O", 0.6321, 0.9646, 0.9288], ["O", 0.7283, 0.1809, 0.8327], ["O", 0.0934, 0.0972, 0.7209], ["Ba", 0.4091, 0.3054, 0.1299], ["Ba", 0.5607, 0.9778, 0.2048], ["Ba", 0.359, 0.7368, 0.2095], ["O", 0.9646, 0.6226, 0.1995], ["O", 0.725, 0.6172, 0.0891], ["O", 0.4993, 0.6451, 0.1239], ["O", 0.351, 0.4126, 0.5053], ["O", 0.8829, 0.4184, 0.9629], ["Ba", 0.5052, 0.4915, 0.4039], ["Ba", 0.3735, 0.6193, 0.599], ["Ba", 0.8393, 0.4683, 0.1833], ["Ba", 0.8189, 0.0049, 0.2689], ["Ba", 0.6648, 0.2819, 0.261], ["O", 0.5821, 0.5997, 0.5466], ["O", 0.1546, 0.8291, 0.2836], ["O", 0.8153, 0.3525, 0.3696], ["O", 0.8961, 0.9714, 0.8249], ["Sc", 0.6084, 0.5513, 0.1577], ["O", 0.8644, 0.2983, 0.6359], ["O", 0.2729, 0.2089, 0.2178], ["O", 0.9559, 0.8022, 0.3416], ["Ba", 0.1418, 0.1072, 0.533], ["Ba", 0.3983, 0.9618, 0.6822], ["Ba", 0.8346, 0.1856, 0.481], ["Ba", 0.5845, 0.0221, 0.4748], ["O", 0.0979, 0.89, 0.5271], ["O", 0.8285, 0.8836, 0.1016], ["O", 0.1454, 0.0389, 0.3432], ["O", 0.3796, 0.6413, 0.3895], ["O", 0.1881, 0.6237, 0.1927], ["O", 0.3978, 0.808, 0.5848], ["Ba", 0.2534, 0.8156, 0.9522], ["Ba", 0.0279, 0.8533, 0.1103], ["O", 0.0651, 0.7365, 0.9644], ["Ba", 0.2898, 0.8747, 0.4427], ["Ba", 0.3477, 0.2305, 0.406], ["Ba", 0.8452, 0.8607, 0.5133], ["Ba", 0.0918, 0.2115, 0.2575], ["O", 0.9056, 0.7658, 0.6812], ["Sc", 0.9316, 0.2947, 0.0392], ["O", 0.1679, 0.9657, 0.0431], ["O", 0.5108, 0.1477, 0.0893]]}, "structure_after_r2scan": {"lattice_angstrom": [[13.077, -0.026, -0.314], [-0.026, 12.43, 0.546], [-0.314, 0.546, 13.509]], "sites_fractional": [["Ba", 0.6571, 0.3134, 0.6859], ["O", 0.7149, 0.748, 0.8591], ["O", 0.6778, 0.1345, 0.5988], ["Ba", 0.9097, 0.7918, 0.8683], ["Ba", 0.2646, 0.9963, 0.2138], ["O", 0.0179, 0.3796, 0.1281], ["Ba", 0.2398, 0.4777, 0.3703], ["O", 0.4372, 0.8901, 0.0853], ["Sc", 0.0756, 0.6799, 0.2821], ["O", 0.8914, 0.5966, 0.5471], ["Ba", 0.9201, 0.2088, 0.7551], ["Ba", 0.0711, 0.9174, 0.6913], ["Ba", 0.4125, 0.0448, 0.965], ["O", 0.7003, 0.5135, 0.2767], ["Ba", 0.6884, 0.9957, 0.7457], ["Ba", 0.014, 0.387, 0.515], ["O", 0.3169, 0.0485, 0.5419], ["Ba", 0.2511, 0.3008, 0.6204], ["Ba", 0.7251, 0.5545, 0.9543], ["O", 0.9426, 0.9863, 0.459], ["O", 0.5194, 0.2837, 0.308], ["Ba", 0.5618, 0.7543, 0.4425], ["O", 0.5996, 0.424, 0.0779], ["O", 0.8059, 0.2695, 0.0653], ["Sc", 0.0558, 0.8976, 0.3806], ["O", 0.1659, 0.2845, 0.4338], ["O", 0.2336, 0.9431, 0.8085], ["Ba", 0.7877, 0.7304, 0.2217], ["Ba", 0.6276, 0.8441, 0.9893], ["Ba", 0.7644, 0.4876, 0.4767], ["Ba", 0.1219, 0.0853, 0.8913], ["Ba", 0.0822, 0.5708, 0.0492], ["O", 0.6677, 0.8602, 0.584], ["O", 0.9886, 0.2257, 0.9378], ["Ba", 0.0735, 0.6557, 0.5546], ["O", 0.0577, 0.5507, 0.3781], ["O", 0.6917, 0.8529, 0.3292], ["Ba", 0.8403, 0.0854, 0.9785], ["Ba", 0.8666, 0.5299, 0.7354], ["Ba", 0.6367, 0.2784, 0.9637], ["O", 0.7203, 0.1106, 0.3538], ["O", 0.1921, 0.4889, 0.589], ["O", 0.6834, 0.4872, 0.786], ["Ba", 0.6113, 0.6913, 0.7012], ["O", 0.4348, 0.9272, 0.3392], ["O", 0.5244, 0.9677, 0.841], ["O", 0.7295, 0.176, 0.8306], ["O", 0.072, 0.1848, 0.6466], ["Ba", 0.4242, 0.316, 0.1491], ["Ba", 0.5575, 0.9823, 0.2129], ["Ba", 0.3563, 0.7121, 0.2286], ["O", 0.9721, 0.6623, 0.1687], ["O", 0.6455, 0.6704, 0.0915], ["O", 0.4521, 0.5362, 0.216], ["O", 0.3896, 0.3674, 0.5114], ["O", 0.9131, 0.4856, 0.9346], ["Ba", 0.5119, 0.4635, 0.3943], ["Ba", 0.385, 0.5637, 0.5934], ["Ba", 0.9086, 0.4705, 0.247], ["Ba", 0.84, 0.9918, 0.2824], ["Ba", 0.7, 0.2855, 0.2453], ["O", 0.6028, 0.5723, 0.537], ["O", 0.1693, 0.814, 0.309], ["O", 0.8784, 0.3296, 0.383], ["O", 0.9457, 0.9987, 0.8378], ["Sc", 0.5921, 0.5416, 0.1651], ["O", 0.8378, 0.3563, 0.6321], ["O", 0.2803, 0.2001, 0.2327], ["O", 0.9579, 0.7903, 0.3359], ["Ba", 0.1264, 0.0929, 0.5012], ["Ba", 0.3885, 0.9373, 0.7008], ["Ba", 0.8385, 0.1625, 0.4972], ["Ba", 0.5964, 0.0254, 0.4709], ["O", 0.1266, 0.8598, 0.5189], ["O", 0.8171, 0.9093, 0.0937], ["O", 0.0675, 0.0244, 0.2751], ["O", 0.374, 0.6376, 0.416], ["O", 0.1892, 0.6139, 0.2074], ["O", 0.4267, 0.7578, 0.6273], ["Ba", 0.2554, 0.8191, 0.9586], ["Ba", 0.0215, 0.8732, 0.1106], ["O", 0.0781, 0.7636, 0.9724], ["Ba", 0.3113, 0.8423, 0.4679], ["Ba", 0.3705, 0.1968, 0.4077], ["Ba", 0.8446, 0.8071, 0.5261], ["Ba", 0.0957, 0.2312, 0.2515], ["O", 0.9593, 0.7557, 0.6972], ["Sc", 0.9321, 0.3413, 0.0117], ["O", 0.1937, 0.9779, 0.0385], ["O", 0.5225, 0.1573, 0.0706]]}, "run_times": ["r²SCAN and HSE06 on the channel's crystal in our DFT code (8 atoms): 8 s on 16 vCPUs (Intel Xeon).", "melt, quench and vibrations of the glass with PET-MAD, 6 runs (90 atoms): 1,716 to 1,867 s each on 4 vCPUs (AMD EPYC).", "r²SCAN relaxation of the glass in our DFT code, 6 runs (90 atoms): 319 to 1,133 s each on 16 vCPUs (AMD EPYC, Intel Xeon).", "levels of the glass in our DFT code, once with HSE06 and twice with dielectric-dependent PBE0, 6 runs (90 atoms): 397 to 1,389 s each on 16 vCPUs (AMD EPYC, Intel Xeon).", "melt and quench of the insulator on the channel with PET-MAD, 10 runs (264 atoms): 833 to 2,689 s each on 16 vCPUs (AMD EPYC, Intel Xeon).", "r²SCAN relaxation of the stack in our DFT code, 10 runs (360 atoms): 315 to 675 s each on 16 vCPUs (AMD EPYC, Intel Xeon)."]}